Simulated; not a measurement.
{"material": "monolayer SnS₂ on ZrN(100)", "family": "contacts to monolayer semiconductors", "design": {"channel": "SnS2", "contact": "ZrN", "face": null}, "system": "monolayer SnS₂ on ZrN(100)", "channel": "SnS₂", "contact": "ZrN", "contact_structure": "rock salt", "contact_face": "(100)", "method": "One unstrained sheet on a slab of the contact, relaxed in r²SCAN+rVV10 by our DFT code, with 0.1 eV of Gaussian smearing, from a structure that the learned potential PET-MAD had chosen and relaxed. The free sheet's HSE06 band edges, with spin–orbit shifts from r²SCAN in VASP, are placed by the electrostatic potential at the sheet's innermost atoms. The values are the cells' weighted mean.", "check_against_measurements": {"summary": "Against published spectra of 18 monolayers on clean conductors (such as those of Bruix et al.), hole barriers were 0.20 eV off (root mean square, and 0.64 at worst), and the change from one channel to another 0.13 eV off, while three monolayer transistors' electron barriers (Xing et al. and Liu et al.) were 0.16 to 0.63 eV under the calculated ones. The change from one contact to another is much less sure: in those spectra it was 0.23 eV off, no better than predicting no change (0.20), and in devices, mostly of thicker flakes that were calculated as one sheet, it was 0.34 eV off against 0.42, a gain that rests on one laboratory's series, with only 5 of 14 large calculated changes measured at half their size or more. One more measured contact gave no result, as its relaxation didn't settle. A later comparison, with one spectrum each of MoSSe, WSSe, PtTe₂, phosphorene, arsenene and PbI₂ (such as that of Sakano et al.), was worse: their hole barriers were 0.38 eV off (0.73 for phosphorene), and a change of channel 0.41 eV, against 0.73 for predicting none. Beyond those, only the dichalcogenides of Mo and W, PtSe₂, InSe and GaSe were compared. The other properties, the metallic compounds and most of the other contacts weren't.", "properties": {"electron barrier": {"bar": "missed, with an error of 0.23 eV in a change of contact in spectra, against 0.20 for predicting no change, though it met the bar in devices and, over all the spectra, for a change of channel", "least_change_taken_as_resolved": "0.45 eV"}, "hole barrier": {"bar": "missed, with an error of 0.23 eV in a change of contact in spectra, against 0.20 for predicting no change, though it met the bar in devices and, over all the spectra, for a change of channel", "least_change_taken_as_resolved": "0.45 eV"}}, "failed": {"a barrier's change between two contacts, against spectra": "an error in a change of 0.23 eV, against a bar of 0.40 and 0.20 for predicting no change, though it beat that against devices"}}, "limits": "This is an ideal, clean and static contact to an undoped sheet, unlike a metal that is evaporated straight onto one. The free sheet's edges are moved rigidly, which leaves out the contact's screening of the gap and the mixing of their states. Barriers read from transistors can be far lower. Only pure Fe, Co and Ni have spin, and no charge density wave is looked for, though a contact's free top layer can relax into one. The sheet can shift one thin slab's work function by up to about 0.3 eV.", "caution": "Some of these results are doubtful; see the notes after them.", "definitions": "The electron barrier is the sheet's conduction edge less the Fermi level, and the hole barrier the Fermi level less its valence edge. The spacing is between the two facing planes of atoms. The work of separation parts the two without letting either relax.", "free_sheet": {"structure": "1T", "lattice_A": [3.655, 3.655], "ionisation_energy_eV": 7.399, "electron_affinity_eV": 4.935}, "values": {"electron_barrier_eV": 0.151, "hole_barrier_eV": 2.312, "work_function_of_slab_underside_eV": 2.162, "vacuum_level_change_on_adding_sheet_eV": 2.904, "rigid_work_of_separation_J_per_m2": 2.544, "spacing_between_outer_planes_A": 2.58}, "cells": [{"contact_thickness": "4 planes", "contact_strains": [-0.0118, -0.0219], "area_A2": 80.99, "weight": 0.5, "values": {"electron_barrier_eV": 0.261, "hole_barrier_eV": 2.202, "work_function_of_slab_underside_eV": 2.138, "vacuum_level_change_on_adding_sheet_eV": 3.027, "rigid_work_of_separation_J_per_m2": 2.929, "spacing_between_outer_planes_A": 2.531}, "largest_force_eV_per_A": 0.021, "structure_from_learned_potential": {"cell_A": [[-0.0, 6.331, 0.0], [-12.793, -3.165, 0.0], [0.0, 0.0, 26.741]], "symbols": ["Sn", "S", "S", "Sn", "S", "S", "Sn", "S", "S", "Sn", "S", "S", "Sn", "S", "S", "Sn", "S", "S", "Sn", "S", "S", "Zr", "Zr", "Zr", "Zr", "Zr", "Zr", "Zr", "Zr", "N", "N", "N", "N", "N", "N", "N", "N", "Zr", "Zr", "Zr", "Zr", "Zr", "Zr", "Zr", "Zr", "N", "N", "N", "N", "N", "N", "N", "N", "Zr", "Zr", "Zr", "Zr", "Zr", "Zr", "Zr", "Zr", "N", "N", "N", "N", "N", "N", "N", "N", "Zr", "Zr", "Zr", "Zr", "Zr", "Zr", "Zr", "Zr", "N", "N", "N", "N", "N", "N", "N", "N"], "positions_A": [[-11.419, 5.187, 18.287], [-11.507, 7.261, 19.74], [-9.591, 5.926, 16.625], [-7.768, 5.185, 18.287], [-7.681, 7.261, 19.737], [-5.976, 6.275, 16.722], [-9.592, 8.34, 18.204], [-9.594, 10.57, 19.741], [-7.411, 9.513, 16.586], [-4.111, 5.183, 18.264], [-4.102, 7.31, 19.701], [-2.421, 6.257, 16.703], [-5.956, 8.337, 18.287], [-5.905, 10.455, 19.705], [-3.968, 9.425, 16.702], [-0.434, 5.174, 18.29], [-0.487, 7.291, 19.706], [1.022, 6.348, 16.586], [-2.28, 8.349, 18.262], [-2.289, 10.475, 19.701], [-0.414, 9.445, 16.722], [0.021, 0.007, 14.094], [-3.17, 0.0, 14.056], [-6.377, 0.002, 14.05], [-9.595, -0.008, 14.059], [-0.018, 3.168, 14.05], [-3.226, 3.165, 14.056], [-6.417, 3.172, 14.095], [-9.596, 3.171, 14.031], [-11.197, -1.57, 13.939], [-1.598, 1.588, 13.987], [-4.801, 1.581, 13.978], [-8.004, 1.568, 13.968], [-11.182, 1.569, 13.967], [-1.592, 4.746, 13.978], [-4.794, 4.753, 13.986], [-7.989, -1.57, 13.938], [-11.194, 1.583, 11.682], [-1.599, 4.748, 11.682], [-4.798, 4.748, 11.682], [-7.996, -1.583, 11.682], [-11.194, -1.583, 11.682], [-1.599, 1.583, 11.682], [-4.798, 1.583, 11.682], [-7.996, 1.583, 11.682], [-9.595, 3.166, 11.806], [-12.793, 3.166, 11.806], [-3.198, 0.0, 11.806], [-6.397, 0.0, 11.806], [-9.595, 0.0, 11.806], [-12.793, 0.0, 11.806], [-3.198, 3.166, 11.806], [-6.397, 3.166, 11.806], [-9.595, 0.0, 9.437], [-12.793, 0.0, 9.437], [-3.198, 3.166, 9.437], [-6.397, 3.166, 9.437], [-9.595, 3.166, 9.437], [-12.793, 3.166, 9.437], [-3.198, 0.0, 9.437], [-6.397, 0.0, 9.437], [-7.996, 1.583, 9.362], [-11.194, 1.583, 9.362], [-1.599, 4.748, 9.362], [-4.798, 4.748, 9.362], [-7.996, -1.583, 9.362], [-11.194, -1.583, 9.362], [-1.599, 1.583, 9.362], [-4.798, 1.583, 9.362], [-7.996, -1.583, 7.216], [-11.194, -1.583, 7.216], [-1.599, 1.583, 7.216], [-4.798, 1.583, 7.216], [-7.996, 1.583, 7.216], [-11.194, 1.583, 7.216], [-1.599, 4.748, 7.216], [-4.798, 4.748, 7.216], [-6.397, 0.0, 7.0], [-9.595, 0.0, 7.0], [0.0, 3.166, 7.0], [-3.198, 3.166, 7.0], [-6.397, 3.166, 7.0], [-9.595, 3.166, 7.0], [0.0, 6.331, 7.0], [-3.198, 0.0, 7.0]]}, "structure_after_dft": {"cell_A": [[-0.0, 6.331, 0.0], [-12.793, -3.165, 0.0], [0.0, 0.0, 26.741]], "symbols": ["Sn", "S", "S", "Sn", "S", "S", "Sn", "S", "S", "Sn", "S", "S", "Sn", "S", "S", "Sn", "S", "S", "Sn", "S", "S", "Zr", "Zr", "Zr", "Zr", "Zr", "Zr", "Zr", "Zr", "N", "N", "N", "N", "N", "N", "N", "N", "Zr", "Zr", "Zr", "Zr", "Zr", "Zr", "Zr", "Zr", "N", "N", "N", "N", "N", "N", "N", "N", "Zr", "Zr", "Zr", "Zr", "Zr", "Zr", "Zr", "Zr", "N", "N", "N", "N", "N", "N", "N", "N", "Zr", "Zr", "Zr", "Zr", "Zr", "Zr", "Zr", "Zr", "N", "N", "N", "N", "N", "N", "N", "N"], "positions_A": [[-11.41, 5.04, 18.206], [-11.423, 7.06, 19.803], [-9.581, 6.097, 16.641], [-7.748, 5.04, 18.2], [-7.729, 7.063, 19.79], [-5.98, 6.1, 16.63], [-9.581, 8.177, 18.439], [-9.575, 10.426, 19.703], [-7.793, 9.349, 16.506], [-4.07, 5.077, 18.245], [-4.039, 7.164, 19.726], [-2.34, 6.209, 16.591], [-5.946, 8.218, 18.355], [-5.934, 10.434, 19.701], [-4.017, 9.375, 16.596], [-0.418, 5.049, 18.37], [-0.436, 7.27, 19.706], [1.421, 6.182, 16.505], [-2.29, 8.241, 18.238], [-2.327, 10.319, 19.732], [-0.388, 9.264, 16.632], [0.02, 0.014, 14.218], [-3.18, 0.012, 14.133], [-6.382, 0.004, 14.116], [-9.594, 0.006, 14.097], [-0.014, 3.169, 14.115], [-3.217, 3.178, 14.133], [-6.419, 3.18, 14.201], [-9.596, 3.186, 14.418], [-11.189, -1.576, 13.925], [-1.596, 1.578, 13.93], [-4.806, 1.568, 13.94], [-8.007, 1.579, 13.933], [-11.183, 1.58, 13.934], [-1.59, 4.735, 13.939], [-4.8, 4.742, 13.93], [-8.0, -1.575, 13.926], [-11.194, 1.583, 11.714], [-1.599, 4.748, 11.714], [-4.798, 4.748, 11.714], [-7.996, -1.583, 11.714], [-11.194, -1.583, 11.714], [-1.599, 1.583, 11.714], [-4.798, 1.583, 11.714], [-7.996, 1.583, 11.714], [-9.595, 3.166, 11.836], [-12.793, 3.166, 11.836], [-3.198, 0.0, 11.836], [-6.397, 0.0, 11.836], [-9.595, 0.0, 11.836], [-12.793, 0.0, 11.836], [-3.198, 3.166, 11.836], [-6.397, 3.166, 11.836], [-9.595, 0.0, 9.468], [-12.793, 0.0, 9.468], [-3.198, 3.166, 9.468], [-6.397, 3.166, 9.468], [-9.595, 3.166, 9.468], [-12.793, 3.166, 9.468], [-3.198, 0.0, 9.468], [-6.397, 0.0, 9.468], [-7.996, 1.583, 9.401], [-11.194, 1.583, 9.401], [-1.599, 4.748, 9.401], [-4.798, 4.748, 9.401], [-7.996, -1.583, 9.401], [-11.194, -1.583, 9.401], [-1.599, 1.583, 9.401], [-4.798, 1.583, 9.401], [-7.996, -1.583, 7.252], [-11.194, -1.583, 7.252], [-1.599, 1.583, 7.252], [-4.798, 1.583, 7.252], [-7.996, 1.583, 7.252], [-11.194, 1.583, 7.252], [-1.599, 4.748, 7.252], [-4.798, 4.748, 7.252], [-6.397, 0.0, 7.069], [-9.595, 0.0, 7.069], [0.0, 3.166, 7.069], [-3.198, 3.166, 7.069], [-6.397, 3.166, 7.069], [-9.595, 3.166, 7.069], [0.0, 6.331, 7.069], [-3.198, 0.0, 7.069]]}}, {"contact_thickness": "5 planes", "contact_strains": [-0.0118, -0.0219], "area_A2": 80.99, "weight": 0.5, "values": {"electron_barrier_eV": 0.042, "hole_barrier_eV": 2.422, "work_function_of_slab_underside_eV": 2.186, "vacuum_level_change_on_adding_sheet_eV": 2.781, "rigid_work_of_separation_J_per_m2": 2.158, "spacing_between_outer_planes_A": 2.63}, "largest_force_eV_per_A": 0.008, "structure_from_learned_potential": {"cell_A": [[-0.0, 6.331, 0.0], [-12.793, -3.165, 0.0], [0.0, 0.0, 29.055]], "symbols": ["Sn", "S", "S", "Sn", "S", "S", "Sn", "S", "S", "Sn", "S", "S", "Sn", "S", "S", "Sn", "S", "S", "Sn", "S", "S", "Zr", "Zr", "Zr", "Zr", "Zr", "Zr", "Zr", "Zr", "N", "N", "N", "N", "N", "N", "N", "N", "Zr", "Zr", "Zr", "Zr", "Zr", "Zr", "Zr", "Zr", "N", "N", "N", "N", "N", "N", "N", "N", "Zr", "Zr", "Zr", "Zr", "Zr", "Zr", "Zr", "Zr", "N", "N", "N", "N", "N", "N", "N", "N", "Zr", "Zr", "Zr", "Zr", "Zr", "Zr", "Zr", "Zr", "N", "N", "N", "N", "N", "N", "N", "N", "Zr", "Zr", "Zr", "Zr", "Zr", "Zr", "Zr", "Zr", "N", "N", "N", "N", "N", "N", "N", "N"], "positions_A": [[-14.618, 2.027, 20.601], [-14.703, 4.102, 22.053], [-12.79, 2.767, 18.941], [-10.966, 2.026, 20.601], [-10.881, 4.102, 22.051], [-9.175, 3.114, 19.038], [-12.79, 5.181, 20.517], [-12.792, 7.409, 22.055], [-10.606, 6.352, 18.903], [-7.31, 2.021, 20.579], [-7.301, 4.148, 22.016], [-5.622, 3.093, 19.019], [-9.153, 5.176, 20.602], [-9.105, 7.295, 22.02], [-7.166, 6.262, 19.018], [-3.633, 2.012, 20.603], [-3.685, 4.13, 22.019], [-2.179, 3.188, 18.901], [-5.479, 5.187, 20.576], [-5.487, 7.313, 22.016], [-3.61, 6.283, 19.037], [0.0, -0.009, 16.377], [-3.218, 0.003, 16.366], [-6.426, 0.0, 16.371], [-9.616, 0.007, 16.414], [-0.0, 3.171, 16.34], [-3.176, 3.173, 16.413], [-6.366, 3.166, 16.371], [-9.574, 3.168, 16.366], [-11.203, -1.597, 16.29], [-1.587, 1.569, 16.288], [-4.789, 1.582, 16.3], [-7.994, 1.588, 16.308], [-11.188, 1.596, 16.261], [-1.602, 4.762, 16.26], [-4.796, 4.753, 16.31], [-8.0, -1.583, 16.3], [-11.194, 1.583, 14.018], [-1.599, 4.748, 14.018], [-4.798, 4.748, 14.018], [-7.996, -1.583, 14.018], [-11.194, -1.583, 14.018], [-1.599, 1.583, 14.018], [-4.798, 1.583, 14.018], [-7.996, 1.583, 14.018], [-9.595, 3.166, 14.087], [-12.793, 3.166, 14.087], [-3.198, 0.0, 14.087], [-6.397, 0.0, 14.087], [-9.595, 0.0, 14.087], [-12.793, 0.0, 14.087], [-3.198, 3.166, 14.087], [-6.397, 3.166, 14.087], [-9.595, 0.0, 11.711], [-12.793, 0.0, 11.711], [-3.198, 3.166, 11.711], [-6.397, 3.166, 11.711], [-9.595, 3.166, 11.711], [-12.793, 3.166, 11.711], [-3.198, 0.0, 11.711], [-6.397, 0.0, 11.711], [-7.996, 1.583, 11.723], [-11.194, 1.583, 11.723], [-1.599, 4.748, 11.723], [-4.798, 4.748, 11.723], [-7.996, -1.583, 11.723], [-11.194, -1.583, 11.723], [-1.599, 1.583, 11.723], [-4.798, 1.583, 11.723], [-7.996, -1.583, 9.431], [-11.194, -1.583, 9.431], [-1.599, 1.583, 9.431], [-4.798, 1.583, 9.431], [-7.996, 1.583, 9.431], [-11.194, 1.583, 9.431], [-1.599, 4.748, 9.431], [-4.798, 4.748, 9.431], [-6.397, 0.0, 9.385], [-9.595, 0.0, 9.385], [0.0, 3.166, 9.385], [-3.198, 3.166, 9.385], [-6.397, 3.166, 9.385], [-9.595, 3.166, 9.385], [0.0, 6.331, 9.385], [-3.198, 0.0, 9.385], [-6.397, 3.166, 7.217], [-9.595, 3.166, 7.217], [0.0, 0.0, 7.217], [-3.198, 0.0, 7.217], [-6.397, 0.0, 7.217], [-9.595, 0.0, 7.217], [0.0, 3.166, 7.217], [-3.198, 3.166, 7.217], [-4.798, 4.748, 7.0], [-7.996, -1.583, 7.0], [-11.194, -1.583, 7.0], [-1.599, 1.583, 7.0], [-4.798, 1.583, 7.0], [-7.996, 1.583, 7.0], [-11.194, 1.583, 7.0], [-1.599, 4.748, 7.0]]}, "structure_after_dft": {"cell_A": [[-0.0, 6.331, 0.0], [-12.793, -3.165, 0.0], [0.0, 0.0, 29.055]], "symbols": ["Sn", "S", "S", "Sn", "S", "S", "Sn", "S", "S", "Sn", "S", "S", "Sn", "S", "S", "Sn", "S", "S", "Sn", "S", "S", "Zr", "Zr", "Zr", "Zr", "Zr", "Zr", "Zr", "Zr", "N", "N", "N", "N", "N", "N", "N", "N", "Zr", "Zr", "Zr", "Zr", "Zr", "Zr", "Zr", "Zr", "N", "N", "N", "N", "N", "N", "N", "N", "Zr", "Zr", "Zr", "Zr", "Zr", "Zr", "Zr", "Zr", "N", "N", "N", "N", "N", "N", "N", "N", "Zr", "Zr", "Zr", "Zr", "Zr", "Zr", "Zr", "Zr", "N", "N", "N", "N", "N", "N", "N", "N", "Zr", "Zr", "Zr", "Zr", "Zr", "Zr", "Zr", "Zr", "N", "N", "N", "N", "N", "N", "N", "N"], "positions_A": [[-14.613, 2.022, 20.54], [-14.723, 4.077, 22.058], [-12.785, 2.965, 18.972], [-10.956, 2.022, 20.542], [-10.847, 4.077, 22.059], [-9.159, 3.12, 19.008], [-12.785, 5.184, 20.665], [-12.786, 7.457, 22.05], [-10.775, 6.32, 18.908], [-7.291, 2.034, 20.554], [-7.3, 4.159, 21.992], [-5.559, 3.111, 18.987], [-9.158, 5.191, 20.573], [-9.112, 7.309, 21.986], [-7.218, 6.275, 18.989], [-3.619, 2.026, 20.573], [-3.664, 4.146, 21.985], [-2.0, 3.156, 18.906], [-5.485, 5.2, 20.554], [-5.477, 7.322, 21.992], [-3.619, 6.284, 19.009], [0.0, -0.005, 16.38], [-3.214, 0.005, 16.369], [-6.425, 0.002, 16.378], [-9.619, 0.007, 16.409], [-0.001, 3.164, 16.363], [-3.175, 3.173, 16.41], [-6.368, 3.168, 16.378], [-9.579, 3.171, 16.369], [-11.2, -1.596, 16.292], [-1.594, 1.569, 16.292], [-4.793, 1.577, 16.3], [-7.998, 1.584, 16.305], [-11.196, 1.589, 16.285], [-1.597, 4.755, 16.285], [-4.795, 4.75, 16.305], [-8.0, -1.588, 16.3], [-11.194, 1.583, 14.05], [-1.599, 4.748, 14.05], [-4.798, 4.748, 14.05], [-7.996, -1.583, 14.05], [-11.194, -1.583, 14.05], [-1.599, 1.583, 14.05], [-4.798, 1.583, 14.05], [-7.996, 1.583, 14.05], [-9.595, 3.166, 14.087], [-12.793, 3.166, 14.087], [-3.198, 0.0, 14.087], [-6.397, 0.0, 14.087], [-9.595, 0.0, 14.087], [-12.793, 0.0, 14.087], [-3.198, 3.166, 14.087], [-6.397, 3.166, 14.087], [-9.595, 0.0, 11.741], [-12.793, 0.0, 11.741], [-3.198, 3.166, 11.741], [-6.397, 3.166, 11.741], [-9.595, 3.166, 11.741], [-12.793, 3.166, 11.741], [-3.198, 0.0, 11.741], [-6.397, 0.0, 11.741], [-7.996, 1.583, 11.743], [-11.194, 1.583, 11.743], [-1.599, 4.748, 11.743], [-4.798, 4.748, 11.743], [-7.996, -1.583, 11.743], [-11.194, -1.583, 11.743], [-1.599, 1.583, 11.743], [-4.798, 1.583, 11.743], [-7.996, -1.583, 9.445], [-11.194, -1.583, 9.445], [-1.599, 1.583, 9.445], [-4.798, 1.583, 9.445], [-7.996, 1.583, 9.445], [-11.194, 1.583, 9.445], [-1.599, 4.748, 9.445], [-4.798, 4.748, 9.445], [-6.397, 0.0, 9.44], [-9.595, 0.0, 9.44], [0.0, 3.166, 9.44], [-3.198, 3.166, 9.44], [-6.397, 3.166, 9.44], [-9.595, 3.166, 9.44], [0.0, 6.331, 9.44], [-3.198, 0.0, 9.44], [-6.397, 3.166, 7.248], [-9.595, 3.166, 7.248], [0.0, 0.0, 7.248], [-3.198, 0.0, 7.248], [-6.397, 0.0, 7.248], [-9.595, 0.0, 7.248], [0.0, 3.166, 7.248], [-3.198, 3.166, 7.248], [-4.798, 4.748, 7.067], [-7.996, -1.583, 7.067], [-11.194, -1.583, 7.067], [-1.599, 1.583, 7.067], [-4.798, 1.583, 7.067], [-7.996, 1.583, 7.067], [-11.194, 1.583, 7.067], [-1.599, 4.748, 7.067]]}}], "notes_on_the_results": {"notes": ["in the slab's own method the sheet's conduction edge lies at −0.08 eV from the Fermi level, so with 0.1 eV of smearing electrons enter that band and hold the Fermi level there; the electron barrier uses HSE06's edge with its spin–orbit shift, which lies at +0.23 eV from that one", "a bond in the sheet has changed by over 10%, so the barriers only say where the free sheet's edges would lie"]}, "run_times": ["starting structure from the learned potential PET-MAD, 2 runs (85 to 101 atoms): 85 to 104 s each on 16 vCPUs (AMD EPYC).", "r²SCAN+rVV10 relaxation in our DFT code (85 atoms): 574 s on 16 vCPUs (AMD EPYC).", "r²SCAN+rVV10 single point in our DFT code, 2 runs (85 to 101 atoms): 63 to 98 s each on 60 vCPUs (AMD EPYC).", "r²SCAN+rVV10 single points on the whole and its two parts in our DFT code (85 atoms): 153 s on 16 vCPUs (AMD EPYC).", "r²SCAN+rVV10 relaxation in our DFT code (101 atoms): 312 s on 60 vCPUs (Intel Xeon).", "r²SCAN+rVV10 single points on the whole and its two parts in our DFT code (101 atoms): 170 s on 60 vCPUs (AMD EPYC)."]}